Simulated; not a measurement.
{"material": "amorphous B₀.₈Hf₀.₂O₁.₆ on GaN", "family": "amorphous insulators on GaN and silicon carbide", "design": {"channel": "GaN", "host": "B", "guest": "Hf", "share": 0.2, "nitrogen": 0}, "what": "one cell of amorphous B₀.₈Hf₀.₂O₁.₆", "formula": "Hf9B36O72", "method": "Quenched from the melt with the learned potential PET-MAD, which also gave the vibrations, and relaxed with its cell in r²SCAN (our DFT code). The gap with vibrations is from one snapshot, so its difference from the gap at rest is noisy. A gap is at Γ. It passes over one filled level for every 20 anions, and up to as many empty ones that are spread over fewer than ten atoms. The optical permittivity is from r²SCAN in VASP.", "check_against_measurements": {"summary": "Barriers for holes were compared with 18 photoemission values from three groups, mostly of simple oxides on GaN. A change of insulator within one group's values was 0.63 eV off, against 1.03 eV for predicting no change, but among the metal oxides alone it was hardly better than predicting no change. Barriers for electrons failed the same check (1.6 eV off, no better than no change), and oxynitrides, the interface's own dipole and the other properties are unchecked.", "properties": {"barrier for holes": {"bar": "missed, with an error in a change of 0.63 eV, where 0.5 was allowed and predicting no change gives 1.03", "least_change_taken_as_resolved": "0.65 eV"}}, "failed": {"barrier for electrons": "an error in a change of 1.63 eV, against a bar of 0.50 and 1.60 for predicting no change"}}, "known_limit": "Against 12 measured cases on GaN and SiC, ten of this method's conduction edges were within about 0.8 eV, as often high as low. MgO's was about 3 eV too low, and that of an oxide of Al and Ti 1.5 eV too high. So a change in the barrier for electrons between insulators was no better than predicting none.", "caveats": ["By our own rule, a cell is partly crystallised if its cations' strongest Bragg peak is over half a perfect crystal's. Glassy ones have 0.15 to 0.4 of it, and some lie between.", "The hybrid's gaps of these glasses can miss those of real films by about 2 eV either way. Silica's is 9.9 eV against a measured 8.9 (Afanas'ev and Stesmans, 2000), and MgO's barriers on GaN are 2.3 eV for holes and 0.1 for electrons, against a measured 1.2 and 2.8 (Supardan and colleagues, 2019)."], "quench_ps": 14.1, "partly_crystallised": false, "density_g_cm3": 3.277, "optical_permittivity_zz": 2.431, "gap_ev": {"r2scan": 5.675, "hse06": 6.82, "dielectric_dependent_pbe0": 9.294, "dielectric_dependent_pbe0_with_vibrations": 8.68}, "cations": {"B": {"anions_around": 3.0, "median_bond_angstrom": 1.363}, "Hf": {"anions_around": 6.0, "median_bond_angstrom": 2.091}}, "largest_force_left_ev_angstrom": 0.039, "structure_from_learned_potential": {"lattice_angstrom": [[11.796, 0.0, 0.0], [0.0, 11.796, 0.0], [0.0, 0.0, 11.796]], "sites_fractional": [["O", 0.4486, 0.7082, 0.8751], ["O", 0.0733, 0.8368, 0.8709], ["O", 0.3251, 0.8407, 0.2951], ["O", 0.2714, 0.287, 0.3622], ["B", 0.1445, 0.2131, 0.6475], ["O", 0.0603, 0.1621, 0.7131], ["O", 0.9603, 0.0001, 0.8627], ["B", 0.0104, 0.8249, 0.348], ["B", 0.0498, 0.3958, 0.6617], ["B", 0.3263, 0.3829, 0.3942], ["O", 0.2175, 0.9989, 0.4682], ["B", 0.8697, 0.072, 0.8641], ["B", 0.5378, 0.0482, 0.1033], ["O", 0.0003, 0.6525, 0.8272], ["B", 0.6644, 0.0692, 0.9434], ["O", 0.914, 0.1214, 0.2769], ["B", 0.7255, 0.5482, 0.4557], ["B", 0.8945, 0.4035, 0.834], ["B", 0.4364, 0.4092, 0.0086], ["B", 0.37, 0.7539, 0.4883], ["O", 0.6717, 0.4463, 0.4789], ["O", 0.8387, 0.3564, 0.1417], ["O", 0.4905, 0.9763, 0.1776], ["O", 0.2688, 0.6972, 0.1229], ["B", 0.4398, 0.4671, 0.6295], ["B", 0.728, 0.352, 0.7083], ["O", 0.5656, 0.4597, 0.2637], ["O", 0.155, 0.3325, 0.9576], ["O", 0.4707, 0.481, 0.0908], ["O", 0.6262, 0.0075, 0.0324], ["O", 0.6482, 0.63, 0.4146], ["B", 0.056, 0.5278, 0.2962], ["O", 0.4597, 0.1122, 0.7128], ["Hf", 0.1975, 0.9442, 0.3115], ["Hf", 0.4798, 0.2531, 0.793], ["O", 0.9175, 0.847, 0.9911], ["B", 0.6796, 0.697, 0.3179], ["B", 0.1312, 0.2767, 0.0575], ["O", 0.001, 0.9441, 0.3223], ["O", 0.1066, 0.7278, 0.6104], ["O", 0.9808, 0.3431, 0.7566], ["O", 0.8879, 0.6922, 0.6624], ["O", 0.6019, 0.1638, 0.9106], ["O", 0.6799, 0.2577, 0.0709], ["O", 0.9614, 0.4628, 0.2813], ["B", 0.4239, 0.0044, 0.6953], ["Hf", 0.4775, 0.8125, 0.2159], ["O", 0.4682, 0.5614, 0.5831], ["O", 0.1377, 0.3281, 0.6296], ["O", 0.8923, 0.1823, 0.8294], ["O", 0.9465, 0.7683, 0.4186], ["O", 0.1968, 0.1828, 0.0775], ["Hf", 0.4759, 0.7506, 0.714], ["B", 0.193, 0.1064, 0.1619], ["Hf", 0.4895, 0.5251, 0.3942], ["O", 0.6237, 0.7919, 0.296], ["Hf", 0.9223, 0.2875, 0.2923], ["O", 0.4211, 0.379, 0.4601], ["O", 0.8919, 0.6176, 0.106], ["O", 0.8065, 0.3099, 0.4089], ["O", 0.2761, 0.7055, 0.4666], ["B", 0.5254, 0.7186, 0.9604], ["B", 0.8938, 0.8765, 0.0997], ["O", 0.8461, 0.8031, 0.1736], ["B", 0.1701, 0.2385, 0.3405], ["O", 0.6399, 0.702, 0.9411], ["O", 0.4145, 0.3917, 0.7005], ["O", 0.4606, 0.7886, 0.5318], ["O", 0.094, 0.5782, 0.3928], ["O", 0.3298, 0.9812, 0.6295], ["O", 0.0206, 0.4936, 0.622], ["O", 0.3296, 0.4218, 0.9681], ["O", 0.0503, 0.3136, 0.13], ["O", 0.3155, 0.2565, 0.8521], ["B", 0.8945, 0.6763, 0.7732], ["B", 0.9807, 0.222, 0.7679], ["B", 0.2565, 0.0437, 0.5657], ["B", 0.0729, 0.7213, 0.8774], ["O", 0.1148, 0.5509, 0.1969], ["O", 0.7647, 0.0379, 0.8933], ["B", 0.2189, 0.6847, 0.0313], ["B", 0.9817, 0.8976, 0.9093], ["O", 0.4955, 0.7476, 0.0676], ["B", 0.2059, 0.7213, 0.6474], ["O", 0.2013, 0.9942, 0.1485], ["B", 0.5732, 0.2289, 0.0193], ["O", 0.2992, 0.714, 0.699], ["O", 0.1775, 0.1348, 0.2776], ["O", 0.5059, 0.1592, 0.0918], ["B", 0.5706, 0.4674, 0.1503], ["Hf", 0.968, 0.4707, 0.0959], ["O", 0.635, 0.7039, 0.7377], ["B", 0.9399, 0.0164, 0.2472], ["O", 0.9328, 0.4387, 0.9325], ["O", 0.4264, 0.6565, 0.3039], ["Hf", 0.9748, 0.6363, 0.529], ["O", 0.3088, 0.4899, 0.3477], ["O", 0.4801, 0.9137, 0.7391], ["O", 0.0696, 0.2763, 0.375], ["O", 0.6233, 0.3181, 0.7283], ["B", 0.754, 0.3582, 0.4975], ["O", 0.8346, 0.5627, 0.4708], ["O", 0.1145, 0.7885, 0.304], ["O", 0.7891, 0.4084, 0.7932], ["B", 0.2684, 0.332, 0.9207], ["O", 0.7578, 0.6446, 0.2513], ["B", 0.7286, 0.3562, 0.1007], ["B", 0.6922, 0.6936, 0.8374], ["O", 0.8066, 0.6769, 0.8466], ["O", 0.1614, 0.6685, 0.9412], ["O", 0.6709, 0.457, 0.0932], ["Hf", 0.2445, 0.6516, 0.2994], ["O", 0.5058, 0.323, 0.9661], ["O", 0.2258, 0.1521, 0.598], ["O", 0.9208, 0.9821, 0.1378], ["O", 0.7824, 0.3317, 0.606], ["B", 0.8308, 0.6875, 0.1719]]}, "structure_after_r2scan": {"lattice_angstrom": [[11.699, 0.397, -0.159], [0.397, 12.194, 0.106], [-0.159, 0.106, 11.197]], "sites_fractional": [["O", 0.4284, 0.7303, 0.9133], ["O", 0.0733, 0.8297, 0.8602], ["O", 0.336, 0.8768, 0.318], ["O", 0.2824, 0.2956, 0.3306], ["B", 0.1375, 0.2158, 0.6386], ["O", 0.0487, 0.1633, 0.6915], ["O", 0.9607, 0.9954, 0.844], ["B", 0.0075, 0.8198, 0.3511], ["B", 0.0429, 0.3946, 0.6733], ["B", 0.3404, 0.3787, 0.371], ["O", 0.1838, 0.0045, 0.4824], ["B", 0.8671, 0.0674, 0.8478], ["B", 0.5514, 0.0737, 0.1098], ["O", 0.9951, 0.6527, 0.8623], ["B", 0.6706, 0.0783, 0.9393], ["O", 0.9364, 0.1192, 0.2588], ["B", 0.7358, 0.5416, 0.4582], ["B", 0.8834, 0.3973, 0.8337], ["B", 0.4409, 0.4288, 0.9773], ["B", 0.3925, 0.7178, 0.4729], ["O", 0.6844, 0.4409, 0.4624], ["O", 0.8453, 0.3668, 0.1416], ["O", 0.5065, 0.0095, 0.1941], ["O", 0.2773, 0.683, 0.138], ["B", 0.4278, 0.409, 0.5713], ["B", 0.7174, 0.3454, 0.7062], ["O", 0.5587, 0.4824, 0.2368], ["O", 0.1651, 0.35, 0.9687], ["O", 0.478, 0.5107, 0.0453], ["O", 0.6349, 0.0236, 0.0371], ["O", 0.6501, 0.6247, 0.4241], ["B", 0.0576, 0.5192, 0.308], ["O", 0.4647, 0.1061, 0.7113], ["Hf", 0.1859, 0.9475, 0.3202], ["Hf", 0.4723, 0.2502, 0.7788], ["O", 0.9124, 0.849, 0.9776], ["B", 0.6792, 0.704, 0.335], ["B", 0.1333, 0.2774, 0.054], ["O", 0.9886, 0.9341, 0.3182], ["O", 0.1138, 0.7077, 0.6101], ["O", 0.9694, 0.3347, 0.7578], ["O", 0.8828, 0.7019, 0.6862], ["O", 0.6137, 0.1771, 0.906], ["O", 0.688, 0.2737, 0.0715], ["O", 0.972, 0.4522, 0.293], ["B", 0.4282, 0.004, 0.6986], ["Hf", 0.4887, 0.8597, 0.246], ["O", 0.4602, 0.5128, 0.5681], ["O", 0.1294, 0.3285, 0.6304], ["O", 0.8822, 0.1755, 0.8148], ["O", 0.9428, 0.7609, 0.4165], ["O", 0.1787, 0.1713, 0.0576], ["Hf", 0.4585, 0.7584, 0.7348], ["B", 0.1842, 0.0982, 0.1499], ["Hf", 0.5079, 0.5215, 0.3953], ["O", 0.6285, 0.8043, 0.3358], ["Hf", 0.9421, 0.2789, 0.2858], ["O", 0.4366, 0.3605, 0.4485], ["O", 0.8899, 0.6212, 0.1142], ["O", 0.8215, 0.2979, 0.4034], ["O", 0.2761, 0.6991, 0.4907], ["B", 0.5149, 0.7357, 0.9946], ["B", 0.874, 0.8775, 0.0865], ["O", 0.8226, 0.8065, 0.1583], ["B", 0.1918, 0.231, 0.3296], ["O", 0.6294, 0.7082, 0.973], ["O", 0.3889, 0.3491, 0.6575], ["O", 0.4642, 0.7587, 0.5479], ["O", 0.0979, 0.5689, 0.4078], ["O", 0.3343, 0.9842, 0.6247], ["O", 0.015, 0.4974, 0.6516], ["O", 0.3306, 0.4382, 0.9356], ["O", 0.0559, 0.315, 0.1341], ["O", 0.317, 0.2568, 0.8601], ["B", 0.8861, 0.6738, 0.8028], ["B", 0.9673, 0.2174, 0.7534], ["B", 0.2478, 0.0475, 0.5702], ["B", 0.0796, 0.7191, 0.8803], ["O", 0.1125, 0.5488, 0.2033], ["O", 0.7647, 0.0352, 0.8822], ["B", 0.2441, 0.6804, 0.0304], ["B", 0.9804, 0.8938, 0.8948], ["O", 0.4932, 0.7722, 0.1081], ["B", 0.2271, 0.7079, 0.6097], ["O", 0.1682, 0.9909, 0.1437], ["B", 0.5832, 0.2454, 0.0141], ["O", 0.2985, 0.7134, 0.7029], ["O", 0.209, 0.1294, 0.2697], ["O", 0.5185, 0.1819, 0.0944], ["B", 0.574, 0.4894, 0.1182], ["Hf", 0.9687, 0.4776, 0.0966], ["O", 0.6128, 0.6803, 0.7623], ["B", 0.934, 0.012, 0.2356], ["O", 0.9278, 0.4412, 0.9291], ["O", 0.4187, 0.6726, 0.359], ["Hf", 0.973, 0.641, 0.5531], ["O", 0.326, 0.4876, 0.3358], ["O", 0.4821, 0.9147, 0.7539], ["O", 0.0912, 0.2576, 0.3778], ["O", 0.6102, 0.3204, 0.7107], ["B", 0.7643, 0.3481, 0.4905], ["O", 0.8423, 0.5559, 0.4827], ["O", 0.1202, 0.7869, 0.3159], ["O", 0.773, 0.3963, 0.8001], ["B", 0.2725, 0.3434, 0.9162], ["O", 0.749, 0.6556, 0.2539], ["B", 0.7356, 0.3685, 0.0931], ["B", 0.677, 0.682, 0.8639], ["O", 0.7945, 0.6606, 0.8713], ["O", 0.1824, 0.6716, 0.9361], ["O", 0.6788, 0.469, 0.0704], ["Hf", 0.2296, 0.6394, 0.3122], ["O", 0.5097, 0.3355, 0.9523], ["O", 0.2284, 0.1572, 0.5986], ["O", 0.8921, 0.9798, 0.1287], ["O", 0.7832, 0.3204, 0.6068], ["B", 0.8196, 0.6947, 0.1693]]}, "run_times": ["r²SCAN and HSE06 on the channel's crystal in our DFT code (4 atoms): 11 s on 16 vCPUs (Intel Xeon).", "melt, quench and vibrations of the glass with PET-MAD, 6 runs (117 atoms): 2,475 to 3,810 s each on 4 vCPUs (AMD EPYC).", "r²SCAN relaxation of the glass in our DFT code, 6 runs (117 atoms): 193 to 796 s each on 16 vCPUs (AMD EPYC).", "levels of the glass in our DFT code, once with HSE06 and twice with dielectric-dependent PBE0, 6 runs (117 atoms): 282 to 565 s each on 16 vCPUs (AMD EPYC, Intel Xeon).", "melt and quench of the insulator on the channel with PET-MAD, 10 runs (307 atoms): 824 to 2,450 s each on 16 vCPUs (AMD EPYC, Intel Xeon).", "r²SCAN relaxation of the stack in our DFT code, 10 runs (397 atoms): 597 to 1,536 s each on 16 vCPUs (Intel Xeon)."]}